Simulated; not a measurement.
{"formula": "PtAuGa2", "space_group": "C2/m", "property": "Mössbauer parameters", "of": {"nucleus": "197Au"}, "method": {"name": "r²SCAN", "program": "dft", "known_error": "Those of linear gold(I) were 11 to 38% too small, and those of square-planar gold(III) up to 1.9 mm/s off, most of all where the measured one is near zero."}, "notes": ["Spin–orbit coupling is left out, which can move the gradients at and beside Pt and Au. In our tests it moved some heavy elements' by next to nothing, and Bi's in Bi₂Se₃ by over half.", "The line was fitted to shifts from −1.47 to +2.45 mm/s, so one outside that range may be further off."], "caution": "The crystal's structure or ground state is in some doubt; see the notes after the results.", "values": {"sites": {"Au": {"isomer_shift_mm_per_s": null, "quadrupole_splitting_mm_per_s": -3.74, "Vzz_1e21_V_per_m2": -35.2, "asymmetry": 0.04, "Vzz_axis": "along c (towards a neighbouring Pt)"}}}, "structure": {"cell": {"a": 6.816, "b": 3.896, "c": 5.394, "beta": 89.97}, "sites": [["Pt", "2a", 0, 0, 0], ["Au", "2c", 0, 0, 0.5], ["Ga", "4i", 0.3315, 0, 0.2257]], "relaxed_in": "r²SCAN", "starting_structure": "a calculated one from the Alexandria database"}, "ground_state": {"method": "r²SCAN", "program": "dft", "energy_above_hull_meV_per_atom": 27, "magnetic_order": "none"}, "notes_on_the_results": {"notes": ["The parameters are for atoms at rest. Velocities are for the γ ray of 77.3 keV. The splitting has the sign of eQVzz, for the ground level's tabulated quadrupole moment Q of +547 mb (Stone, IAEA, INDC(NDS)-0833, 2021).", "At Au the isomer shift comes out as +3.09 mm/s.", "By Löwdin's projections in the DFT code, Au's d orbitals hold 9.54 electrons, and dxy + dx²−y² − (dxz + dyz)/2 − dz² is +0.08, with z along the axis of Vzz. These counts move charge from anions to cations, so they compare only between sites with like neighbours, and to about 0.03 electron. A positive imbalance makes Vzz more positive, but uneven p orbitals, which aren't counted, often outweigh it.", "The isomer shift is against a source in Pt, from the density at the nucleus by a straight line that is fitted to the measured shifts of 12 sites. It misses those by nearly a fifth of their range, so the shift isn't given as a value.", "The remaining notes are on the crystal's structure and ground state.", "The crystal's structure is within 0.1 Å of space group P-3m1.", "The crystal lies 27 meV per atom above another structure of this formula, one built by analogy with a form of Er₂PtAu, in space group Pmc2_1."]}, "run_times": {"this_property": ["r²SCAN single point with electric field gradients (4 atoms, 14,400 k-points): 76 s on 16 vCPUs (Intel Xeon).", "r²SCAN single point with electric field gradients on a coarser k-mesh as a check (4 atoms, 5,733 k-points): 2.6 min on 4 vCPUs (Intel Xeon).", "r²SCAN single point (4 atoms, 3,179 k-points): 18 s on 16 vCPUs (Intel Xeon).", "Together these used 36 vCPU-minutes."]}}